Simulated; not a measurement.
{"formula": "Cu3B6O12·H2O", "space_group": "Fdd2", "property": "magnetic ground state among collinear orders", "method": {"name": "r²SCAN+U (U = 3 eV on Cu)", "program": "dft", "known_error": "It can choose the wrong order, or give one to a crystal that really has none, and on three antiferromagnets of divalent Cu in our tests, r²SCAN with a U made the strongest coupling 1.3 to 1.9 times the measured one. Its competing phases and elements may have used any of our builds. Put on one zero, their energies agreed within 0.13 meV per atom in nine of ten, but about one magnetic run in fifty ended in another state."}, "notes": ["The moments are spins alone, and a site's is that within a sphere whose radius is about 0.4 of its atom's shortest bond.", "A label such as Cu1 counts that element's sites, in the structure's order.", "In our tests on ten oxides and oxychlorides of divalent Cu, the gap in r²SCAN with a U missed measured ones by 0.4 eV on average, and was from 1.0 too narrow to 0.4 too wide."], "caution": "Some of these results are doubtful; see the notes after them.", "structure": {"cell": {"a": 16.151, "b": 16.573, "c": 5.649}, "sites": [["Cu", "8a", 0, 0, 0], ["Cu", "16b", 0.0903, 0.1717, 0.611], ["H", "16b", 0.0241, 0.0419, 0.4727], ["B", "16b", 0.0173, 0.3322, 0.6805], ["B", "16b", 0.0833, 0.2706, 0.0402], ["B", "16b", 0.122, 0.3776, 0.3601], ["O", "8a", 0, 0, 0.3778], ["O", "16b", 0.0026, 0.2488, 0.6066], ["O", "16b", 0.0416, 0.3855, 0.4806], ["O", "16b", 0.0606, 0.1376, 0.2838], ["O", "16b", 0.0824, 0.3332, 0.8589], ["O", "16b", 0.1156, 0.0488, 0.99], ["O", "16b", 0.1216, 0.1963, 0.9416]], "relaxed_in": "r²SCAN+U (U = 3 eV on Cu)", "starting_structure": "a calculated one from the Materials Project"}, "values": {"magnetic_order": "ferrimagnetic", "kind_of_order_is_decided_in_this_method": false, "net_moment_μB_per_formula_unit": 2.0, "magnetisation_T": 0.12, "site_moments_μB": {"Cu1": [0.74, -0.74], "Cu2": 0.73, "O2": 0.05, "O3": [0.05, -0.05], "O4": 0.06, "O5": 0.05, "O6": [0.05, -0.05], "O7": 0.06}, "list_of_orders": [{"order": "the ground state's order (spins opposed in half of the Cu1–Cu2 pairs at 3.53 Å, half at 3.88 Å and none of the Cu2–Cu2 pairs at 4.55 Å)", "energy_meV_per_magnetic_atom": -1.9}, {"order": "spins opposed in none of the Cu1–Cu2 pairs at 3.53 Å, all at 3.88 Å and all of the Cu2–Cu2 pairs at 4.55 Å", "energy_meV_per_magnetic_atom": -1.8}, {"order": "spins opposed in all of the Cu1–Cu2 pairs at 3.53 Å, none at 3.88 Å and all of the Cu2–Cu2 pairs at 4.55 Å", "energy_meV_per_magnetic_atom": -1.7}, {"order": "parallel spins", "energy_meV_per_magnetic_atom": 0}]}, "ground_state": {"method": "r²SCAN+U", "program": "dft", "energy_above_hull_meV_per_atom": 21}, "notes_on_the_results": {"notes": ["By their coarse meshes of k-points, the list's energies can be several meV off.", "The magnetic order is undecided, since the lowest states are too close to rank with confidence. One of them has opposed spins and no net moment, and the values are for another. Spins are opposed in half of the Cu1–Cu2 pairs at 3.53 Å and in half at 3.88 Å.", "This is the lowest state found from 18 collinear starts. The list's distances and energies, per Cu, are from rougher runs with fewer k-points, on the structure relaxed from parallel spins. With the full k-points, and relaxed only where that promised a gain, this state lies 1.9 meV per Cu below parallel spins. Relaxing this order promised next to no gain, so its structure is the one to which the parallel start relaxed. The gap depends on the order: in r²SCAN+U and on the same k-points, another state, with opposed spins and no net moment, has a gap that is 0.09 eV wider. In the rougher runs, an opposed order at −1.5 meV per Cu has a gap in r²SCAN+U that is 0.47 eV wider than parallel spins'. The list leaves out further states, from −1.7 up.", "The electrons with a U may settle in several states, and this is the lowest that a search found in this cell."]}}